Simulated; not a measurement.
{"formula": "FeMoN2", "space_group": "P6_3/mmc", "property": "surface energy and work function", "of": {"face": "(1 0 -1 0)", "termination": "N, with FeMo at 0.83 Å beneath it as cut"}, "method": {"name": "r²SCAN on a slab", "program": "dft", "known_error": "In our r²SCAN tests on four faces of Fe and Ni, work functions were 0.25 to 1.0 eV too low, and Fe's mean surface energy matched measurement; other magnets' are untested."}, "notes": ["The slab was started in the crystal's magnetic order, and no other was tried at the face.", "The surface stress is rough: in our test on one face of a metal, it went from 0.8 to 1.9 N/m with the mesh and the thickness.", "The moments are sizes, for each element's outermost atoms, however deep those lie. Each is within a sphere whose radius is about 0.4 of its atom's shortest bond, so a change in that bond at the face changes the value by that alone.", "The cut breaks 12.8 Fe–Fe (2.87 Å), 12.8 Fe–N (2.18 Å), 12.8 Mo–Mo (2.87 Å) and 12.8 Mo–N (2.11 Å) bonds per nm², for the two new faces together.", "The slab is bare and stoichiometric. A learned potential (PET-OMat) chose its cut and starting positions, from which r²SCAN relaxed it. A reconstruction may have been missed, and no other thickness was tried.", "The remaining notes are on the crystal's structure and ground state.", "r²SCAN can give a metal moments that are too large, or that the real one lacks, and can choose the wrong order."], "caution": "The crystal's structure or ground state is in some doubt; see the notes after the results.", "values": {"surface_energy_J_per_m2": 2.42, "work_function_eV": 4.87, "tensile_surface_stress_averaged_over_directions_N_per_m": 4.0, "outer_atoms_move_out_from_slab_middle_A": {"N": -0.21}, "moment_within_spheres_of_topmost_atoms_μB": {"Fe": 3.25}, "their_moment_within_spheres_in_the_crystal_μB": {"Fe": 3.35}}, "structure": {"cell": {"a": 2.865, "c": 10.928}, "sites": [["Fe", "2a", 0, 0, 0], ["Mo", "2b", 0, 0, 0.25], ["N", "4f", "1/3", "2/3", 0.1303]], "relaxed_in": "r²SCAN", "starting_structure": "a calculated one from the Open Quantum Materials Database", "slab": {"atoms": 40, "thickness_A": 12.4, "surface_cell": {"a": 2.87, "b": 10.93, "gamma": 90.0}}}, "ground_state": {"method": "r²SCAN", "program": "dft", "energy_above_hull_meV_per_atom": 0, "magnetic_order": "antiferromagnetic"}, "notes_on_the_results": {"notes": ["The remaining notes are on the crystal's structure and ground state.", "The Fe ions lie on a symmetry axis and, by a rough count from the net moment, may have their d level partly filled, and no run started from a Jahn–Teller distortion that alternates from ion to ion. So r²SCAN could have missed a gap that needs such a distortion, or an order of the orbitals or charges."]}, "run_times": {"this_property": ["The learned potential PET-OMat, first guess at the structure, which DFT may not use (8 atoms): 11 s on 4 vCPUs (AMD EPYC).", "The learned potential PET-OMat, screening and relaxations of candidate slabs, 4 runs (at most 96 atoms): from 27 s (1 face) to 4.3 min (14 faces) on 16 vCPUs (AMD EPYC), summing to 7.5 min.", "r²SCAN relaxation in a fixed cell, 3 runs (spin-polarised, cell with vacuum): from 29 s (16 atoms, 104 k-points, 9 steps) to 4.6 min (48 atoms, 39 k-points, 7 steps) on 16 vCPUs, summing to 7.1 min.", "r²SCAN single point, 6 runs (spin-polarised): from 41 s (16 atoms, 209 k-points, cell with vacuum) to 3.1 min (8 atoms, 2,736 k-points) on 16 vCPUs (Intel Xeon), summing to 12 min.", "Together these used 7.2 vCPU-hours.", "These runs were for 3 cuts of its faces together."]}}